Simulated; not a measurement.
{"material": "amorphous SiO₂/largely crystalline HfO₂ with an oxide layer of 50% Na and 50% Zr", "family": "dipole layers between amorphous silica and largely crystalline hafnia", "design": {"dopant": "Zr", "codopant": "Na", "share": 50}, "added_cations_1e14_per_cm2": {"Na": 3.63, "Zr": 3.63}, "method": "Learned potentials made this structure. NEP89 quenched the two films, and PET-MAD relaxed them, and then, with every mass set to 25 u, melted the middle of the stack at 5000 K, held it at 3200 K for 4.5 ps, cooled it to 1400 K in 9 ps and then to 100 K, and relaxed it. r²SCAN at 500 eV (PAW, Γ point, dipole correction) then relaxed it for up to 12 steps, towards 0.12 eV/Å. Atoms tagged 0 stayed where the potentials put them, and those tagged 2 moved as one body. The undoped stacks' and crystalline oxides' values were calculated beforehand in the DFT code, with the same PAW files. A threshold shift is the vacuum step of a blank, which is the same stack with a layer of HfO₂, less this stack's.", "check_against_measurements": "This method missed its check: for six elements, differences between mean shifts were 0.32 V off, where 0.25 was allowed and predicting no change gives 0.44. That supports a large change's direction, and not its size. The other quantities are unchecked. No measured shift was compared for Na. No measured shift was compared for Zr.", "limits": "There is no silicon channel, gate metal or fixed charge, and the layer was put at the interface by hand. The potentials have no explicit long-range electrostatics. PET-MAD's energies favour large dipoles more than r²SCAN's do, so it probably exaggerates differences between layers. The slab's free faces can set its gap. The melt's height is fixed by an assumed volume for each oxide, which the added thickness mostly repeats.", "note": "This is one small glass. Its step scatters from glass to glass by 0.6 to 1.2 V, depending on the layer, so only the mean of many is a prediction. A state's shares are as the DFT code divides it among the atoms, and another division would give other shares.", "zero_of_the_shifts": "The blank only adds HfO₂ to HfO₂, which should shift nothing, yet its vacuum step lies 0.26 ± 0.05 V from that of the stack with no layer, for an unknown cause. So the zero of these shifts is unsure by about that much, and those from the blank were mostly more negative than the measured ones.", "threshold_shift_of_all_cells_V": {"mean": -0.966, "standard_error": 0.083, "cells": 127, "mean_from_the_stack_with_no_layer": -0.701}, "r2SCAN": {"vacuum_step_hafnia_less_silica_eV": -1.192, "slab_gap_eV": 4.17, "highest_filled_state_shares": {"Si": 0.0, "O": 0.93, "Hf": 0.06, "Na": 0.0, "Zr": 0.0}, "lowest_empty_state_shares": {"Si": 0.0, "O": 0.39, "Hf": 0.59, "Na": 0.0, "Zr": 0.01}, "threshold_shift_V": 0.23, "largest_force_left_eV_per_angstrom": 0.105, "dopants": {"Na": {"effective_coordination_number": 3.66, "oxygen_bond_angstrom": 2.369, "share_of_its_oxygens_on_Si": 0.44, "share_of_its_oxygens_on_Hf": 0.62}, "Zr": {"effective_coordination_number": 4.86, "oxygen_bond_angstrom": 2.047, "share_of_its_oxygens_on_Si": 0.45, "share_of_its_oxygens_on_Hf": 0.6}}, "Si_O_Si_bridges": 41, "oxygens_on_one_Si": 14, "O_O_bonds": 0}, "structure_from_the_learned_potentials": {"cell_angstrom": [10.5, 10.5, 29.0], "elements": "Si O Si O O Si Si O Si O O O O Si O Si O O O O Si O Si O O Si Si Si O O O O Si O O Si O O O Si O O O Si O Si O O O O O O O Si Si O O O O O O O Si Si Si O Si O O Si O O Hf Hf Hf Hf Hf O O O Hf Hf O Hf Hf O O O O O O Hf O O O O O O Hf Hf O Hf O O O O O O Hf O O O Hf O Hf O Hf Hf O O O O O Hf O Hf O O O O O Hf Hf O Hf Hf O O O O O O O O O O O Na O O O Zr Zr O Na Na O Na O Zr Zr O", "tags": "111100101001000000000101111000010101001010100010101100110001111111110011222122222111221121121212111112121112121222121121221212121221122121112122111111111111111111", "positions_angstrom": [[7.355, 4.847, 9.242], [5.999, 2.818, 12.535], [2.467, 4.285, 18.566], [0.92, 8.297, 12.884], [0.617, 8.298, 5.927], [5.634, 7.336, 8.607], [5.97, 4.24, 11.774], [6.863, 6.361, 9.057], [10.13, 8.468, 11.936], [8.092, 10.269, 8.003], [0.619, 5.64, 6.062], [5.077, 8.067, 9.955], [3.835, 1.949, 5.436], [0.667, 4.243, 6.892], [4.625, 6.351, 7.781], [8.202, 0.136, 6.408], [4.425, 3.103, 7.678], [7.179, 9.641, 5.597], [0.771, 4.534, 8.491], [8.822, 2.155, 8.637], [4.677, 1.736, 8.516], [6.393, 4.006, 10.22], [8.435, 2.931, 7.27], [2.553, 8.749, 9.655], [6.936, 5.282, 12.538], [2.884, 4.948, 11.38], [2.96, 1.083, 10.988], [1.352, 7.004, 6.523], [7.817, 1.752, 6.286], [5.42, 7.312, 5.435], [9.778, 3.491, 6.57], [0.025, 8.974, 10.428], [3.579, 0.453, 6.079], [7.594, 0.925, 13.233], [2.006, 3.444, 6.46], [3.766, 8.709, 10.717], [9.753, 10.49, 5.928], [1.272, 7.04, 8.156], [2.842, 5.751, 9.945], [5.799, 8.831, 6.001], [3.935, 10.253, 11.282], [2.869, 7.014, 5.974], [2.521, 1.667, 12.438], [7.788, 0.97, 9.051], [6.238, 1.427, 8.84], [0.658, 9.84, 6.424], [8.773, 5.036, 9.973], [2.009, 0.063, 5.87], [0.466, 6.188, 10.526], [0.725, 9.852, 8.033], [8.096, 0.625, 10.605], [9.16, 9.624, 12.522], [3.978, 0.544, 7.657], [3.627, 3.347, 6.282], [9.586, 5.708, 11.194], [1.618, 0.591, 10.192], [5.976, 8.555, 7.594], [4.214, 4.76, 5.683], [7.401, 4.099, 7.793], [9.746, 4.624, 12.389], [9.115, 7.141, 11.855], [3.885, 1.932, 9.936], [6.835, 2.232, 13.793], [1.369, 5.85, 9.254], [8.744, 0.63, 12.112], [4.444, 4.752, 11.73], [1.204, 9.655, 9.56], [9.07, 4.756, 16.465], [4.566, 9.791, 5.518], [4.319, 6.324, 6.178], [9.946, 1.689, 12.335], [1.853, 3.734, 11.125], [6.809, 4.333, 22.033], [9.396, 2.58, 23.132], [4.146, 9.582, 23.124], [7.798, 4.22, 17.912], [9.398, 9.579, 23.129], [8.249, 0.833, 23.557], [5.4, 6.081, 21.549], [2.678, 6.082, 21.744], [1.562, 4.333, 22.036], [2.469, 7.496, 17.959], [1.329, 4.108, 19.752], [5.277, 2.442, 19.505], [9.395, 6.078, 23.131], [5.44, 4.336, 23.508], [0.566, 6.491, 17.777], [7.84, 3.278, 14.502], [0.189, 7.835, 23.498], [4.108, 0.682, 19.196], [2.262, 5.515, 12.798], [1.562, 7.833, 22.028], [0.816, 2.041, 17.767], [8.248, 4.333, 23.56], [9.287, 0.66, 19.789], [0.189, 4.328, 23.506], [6.458, 7.804, 19.9], [3.55, 3.034, 18.528], [10.187, 6.322, 19.552], [0.033, 9.505, 19.342], [6.589, 0.894, 19.904], [6.811, 7.828, 22.03], [6.47, 5.745, 17.641], [2.675, 2.585, 21.748], [1.322, 0.832, 19.907], [2.024, 6.925, 15.733], [3.283, 5.627, 18.985], [0.151, 2.575, 21.55], [10.292, 2.435, 19.398], [7.93, 6.079, 21.738], [3.907, 8.12, 19.407], [5.396, 2.591, 21.548], [6.812, 0.833, 22.03], [2.675, 9.583, 21.736], [4.691, 2.668, 16.243], [5.438, 0.834, 23.497], [0.615, 5.388, 15.919], [2.409, 0.879, 18.047], [8.249, 7.826, 23.557], [7.143, 6.559, 15.0], [7.925, 2.584, 21.743], [2.999, 7.836, 23.555], [6.389, 9.806, 17.797], [4.146, 2.584, 23.134], [9.949, 6.41, 14.646], [1.56, 0.832, 22.03], [1.75, 9.456, 17.908], [2.999, 0.831, 23.555], [6.158, 2.659, 17.653], [0.148, 9.584, 21.544], [5.44, 7.833, 23.501], [5.31, 9.51, 19.433], [5.306, 6.309, 15.754], [2.998, 4.336, 23.565], [4.147, 6.083, 23.134], [5.274, 6.345, 19.206], [5.398, 9.578, 21.541], [8.7, 2.346, 17.929], [3.281, 1.302, 16.289], [6.25, 4.3, 19.791], [0.155, 6.078, 21.551], [9.407, 9.806, 17.602], [0.189, 0.828, 23.504], [7.922, 9.58, 21.748], [4.389, 7.391, 14.412], [9.211, 7.953, 19.535], [9.186, 4.491, 19.342], [3.994, 0.512, 13.76], [4.406, 7.178, 17.299], [5.704, 1.71, 14.851], [0.693, 3.751, 14.598], [2.473, 7.256, 13.679], [8.402, 5.265, 14.145], [1.956, 4.353, 17.071], [5.846, 7.301, 12.56], [8.777, 7.939, 16.194], [3.592, 7.835, 12.029], [9.905, 2.427, 15.921], [4.633, 4.466, 15.541], [0.82, 3.089, 12.712], [7.955, 0.468, 18.226], [1.288, 7.75, 19.867]]}, "structure_after_r2SCAN": {"cell_angstrom": [10.5, 10.5, 29.0], "elements": "Si O Si O O Si Si O Si O O O O Si O Si O O O O Si O Si O O Si Si Si O O O O Si O O Si O O O Si O O O Si O Si O O O O O O O Si Si O O O O O O O Si Si Si O Si O O Si O O Hf Hf Hf Hf Hf O O O Hf Hf O Hf Hf O O O O O O Hf O O O O O O Hf Hf O Hf O O O O O O Hf O O O Hf O Hf O Hf Hf O O O O O Hf O Hf O O O O O Hf Hf O Hf Hf O O O O O O O O O O O Na O O O Zr Zr O Na Na O Na O Zr Zr O", "tags": "111100101001000000000101111000010101001010100010101100110001111111110011222122222111221121121212111112121112121222121121221212121221122121112122111111111111111111", "positions_angstrom": [[7.334, 4.842, 9.215], [6.013, 2.587, 12.298], [2.244, 3.5, 18.139], [0.821, 8.173, 12.952], [0.617, 8.298, 5.927], [5.634, 7.336, 8.607], [5.931, 4.055, 11.658], [6.863, 6.361, 9.057], [10.087, 8.339, 11.925], [8.092, 10.269, 8.003], [0.619, 5.64, 6.062], [5.068, 8.007, 9.974], [3.835, 1.949, 5.436], [0.667, 4.243, 6.892], [4.625, 6.351, 7.781], [8.202, 0.136, 6.408], [4.425, 3.103, 7.678], [7.179, 9.641, 5.597], [0.771, 4.534, 8.491], [8.822, 2.155, 8.637], [4.677, 1.736, 8.516], [6.336, 3.957, 10.1], [8.435, 2.931, 7.27], [2.546, 8.706, 9.608], [6.926, 5.048, 12.435], [2.875, 4.778, 11.275], [3.004, 1.001, 10.94], [1.352, 7.004, 6.523], [7.817, 1.752, 6.286], [5.42, 7.312, 5.435], [9.778, 3.491, 6.57], [0.04, 8.927, 10.461], [3.579, 0.453, 6.079], [7.468, 0.741, 13.28], [2.006, 3.444, 6.46], [3.736, 8.638, 10.69], [9.753, 10.49, 5.928], [1.272, 7.04, 8.156], [2.857, 5.697, 9.911], [5.799, 8.831, 6.001], [3.957, 10.174, 11.225], [2.869, 7.014, 5.974], [2.516, 1.525, 12.391], [7.788, 0.97, 9.051], [6.238, 1.427, 8.84], [0.658, 9.84, 6.424], [8.772, 4.988, 9.897], [2.009, 0.063, 5.87], [0.485, 6.115, 10.531], [0.725, 9.852, 8.033], [8.007, 0.527, 10.596], [9.004, 9.414, 12.507], [3.978, 0.544, 7.657], [3.627, 3.347, 6.282], [9.596, 5.577, 11.142], [1.632, 0.55, 10.167], [5.976, 8.555, 7.594], [4.214, 4.76, 5.683], [7.401, 4.099, 7.793], [9.714, 4.382, 12.231], [9.106, 6.994, 11.812], [3.913, 1.9, 9.942], [6.478, 1.969, 13.717], [1.383, 5.838, 9.237], [8.578, 0.431, 12.119], [4.42, 4.608, 11.686], [1.195, 9.611, 9.551], [9.126, 4.118, 15.978], [4.566, 9.791, 5.518], [4.319, 6.324, 6.178], [9.836, 1.412, 12.326], [1.891, 3.558, 10.916], [6.504, 3.495, 21.524], [9.091, 1.742, 22.623], [3.841, 8.744, 22.615], [7.588, 3.377, 17.063], [9.094, 8.741, 22.62], [7.944, -0.005, 23.048], [5.095, 5.242, 21.04], [2.373, 5.244, 21.235], [1.257, 3.495, 21.527], [2.353, 6.743, 17.721], [1.028, 3.357, 19.244], [5.05, 1.604, 18.968], [9.09, 5.24, 22.622], [5.135, 3.497, 22.999], [0.654, 5.414, 17.491], [7.335, 3.019, 14.651], [-0.115, 6.997, 22.989], [3.892, -0.206, 18.62], [2.199, 5.32, 12.675], [1.258, 6.995, 21.519], [0.56, 1.373, 17.311], [7.943, 3.495, 23.051], [9.011, -0.16, 19.27], [-0.116, 3.49, 22.996], [6.262, 6.983, 19.423], [3.189, 2.149, 18.276], [9.912, 5.417, 19.038], [-0.192, 8.687, 18.834], [6.33, 0.04, 19.363], [6.506, 6.99, 21.52], [6.325, 4.942, 17.221], [2.37, 1.747, 21.239], [1.027, 0.028, 19.399], [2.019, 6.351, 15.56], [3.154, 4.779, 18.542], [-0.154, 1.737, 21.041], [9.952, 1.645, 18.88], [7.625, 5.24, 21.229], [3.631, 7.243, 19.247], [5.092, 1.753, 21.039], [6.508, -0.006, 21.521], [2.37, 8.745, 21.227], [4.057, 2.386, 15.88], [5.134, -0.004, 22.988], [0.642, 4.767, 15.556], [2.166, 0.131, 17.6], [7.944, 6.987, 23.048], [7.186, 6.223, 14.825], [7.62, 1.746, 21.234], [2.694, 6.998, 23.046], [6.19, 8.942, 17.253], [3.841, 1.746, 22.625], [10.01, 5.939, 14.417], [1.255, -0.006, 21.521], [1.566, 8.666, 17.5], [2.694, -0.007, 23.046], [5.674, 2.118, 17.099], [-0.157, 8.746, 21.035], [5.135, 6.995, 22.992], [5.051, 8.606, 18.879], [5.295, 5.897, 15.502], [2.694, 3.498, 23.056], [3.843, 5.245, 22.625], [5.131, 5.439, 18.847], [5.093, 8.74, 21.032], [8.349, 1.478, 17.281], [2.942, 0.687, 15.851], [5.945, 3.469, 19.376], [-0.15, 5.24, 21.042], [9.297, 9.078, 17.061], [-0.116, -0.01, 22.995], [7.617, 8.742, 21.238], [4.343, 7.132, 14.292], [9.012, 7.082, 18.863], [8.877, 3.621, 18.677], [3.647, -0.042, 13.716], [4.393, 6.647, 17.12], [5.174, 1.43, 14.474], [0.715, 3.177, 14.292], [2.426, 7.016, 13.615], [8.356, 4.865, 14.015], [2.172, 3.507, 16.512], [5.808, 7.105, 12.432], [8.922, 7.728, 15.322], [3.477, 7.78, 11.995], [9.917, 1.58, 15.36], [4.514, 4.153, 15.095], [0.786, 2.774, 12.408], [7.727, -0.416, 17.694], [0.998, 6.944, 19.41]]}, "run_times": ["melt and quench of 2 cells with the learned potential PET-MAD, 64 runs (162 atoms): 2,088 to 6,656 s each on 4 vCPUs (AMD EPYC, Intel Xeon).", "r²SCAN relaxation, 127 runs (162 atoms): 109 to 982 s each on 16 vCPUs (AMD EPYC, Intel Xeon).", "HSE06 single point, 4 runs (162 atoms): 477 to 1,001 s each on 16 vCPUs (AMD EPYC, Intel Xeon)."]}